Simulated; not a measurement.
{"formula": "LuScO2I2", "space_group": "C2/m", "property": "relaxed structure and formation energy", "method": {"name": "r²SCAN+rVV10", "program": "our DFT code", "known_error": "On layered crystals in our tests, it missed measured formation enthalpies by 0.08 eV per atom and volumes by 1.9% on average. Its competing phases and elements may have used any of our builds. Put on one zero, their energies agreed within 0.13 meV per atom in nine of ten, but about one magnetic run in fifty ended in another state."}, "notes": ["A learned potential took the relaxation's first steps, and DFT finished it. No distortion of lower symmetry was looked for, except any that an order of spins or orbitals brings, so the crystal may be unstable against one.", "The values with spin–orbit coupling rest on a further run, with no atom moved. All the others leave it out. In our tests on six compounds, our DFT code and VASP differed by 0.01 eV per atom on average in the coupling's effect on the formation energy.", "The hull is built from a list of measured and predicted phases of these elements, in the same method. Most of those were relaxed by a learned potential and then loosely by DFT, which in a few left the potential's cell as it was.", "In our tests the cohesive energies of 22 transition metals missed by 0.4 eV per atom on average, and a compound carries its elements' errors in proportion.", "A label such as O1 counts that element's sites, in the structure's order.", "Our list of phases has no other structure of this formula, so none was compared.", "The gap in r²SCAN+rVV10 is typically 20 to 30% too narrow, by our tests.", "With spin–orbit coupling a gap in r²SCAN+rVV10 is usually too narrow, so it needn't be nearer the real one than the gap without."], "values": {"formation_energy_eV_per_atom": -2.888, "energy_above_hull_meV_per_atom": 7, "cohesive_energy_eV_per_atom": 5.79, "band_gap_eV": 2.65, "gap_is_direct": false, "least_direct_gap_eV": 2.84, "density_g_per_cm3": 5.99, "volume_Å3_per_atom": 23.37, "magnetic_order": "none", "formation_energy_with_spin_orbit_eV_per_atom": -2.878, "band_gap_with_spin_orbit_eV": 2.54, "least_direct_gap_with_spin_orbit_eV": 2.71, "dimensions_of_bonding": 2, "is_polar": false, "nearest_neighbours_Å": {"Sc–O": 2.07, "Lu–O": 2.2, "Sc–I": 2.89, "Lu–I": 3.0}, "neighbours": {"Lu": "4 O at 2.20 Å and 3 I (1 at 3.00 and 2 at 3.20 Å)", "Sc": "4 O (1 at 2.07, 1 at 2.09 and 2 at 2.11 Å), 3 I (1 at 2.89 and 2 at 3.41 Å), 2 Sc at 3.23 Å and 2 Lu at 3.33 Å [1 more I at 3.81 Å]", "O1": "3 Sc (1 at 2.09 and 2 at 2.11 Å) and 1 Lu at 2.20 Å", "O2": "1 Sc at 2.07 Å and 3 Lu at 2.20 Å", "I1": "1 Sc at 2.89 Å and 1 Lu at 3.00 Å", "I2": "2 Lu at 3.20 Å and 2 Sc at 3.41 Å"}, "shortest_distances_of_other_pairs_Å": {"Lu–Lu": 3.48}, "lowest_mixture_of_other_formulas": [{"formula": "LuOI", "space_group": "P4/nmm", "share_of_atoms": 0.5, "formation_energy_eV_per_atom": -2.952, "structure_is_from": "the Materials Project"}, {"formula": "ScOI", "space_group": "C2/m", "share_of_atoms": 0.5, "formation_energy_eV_per_atom": -2.837, "structure_is_from": "the Materials Project"}], "energy_above_that_mixture_meV_per_atom": 7}, "structure": {"cell": {"a": 19.478, "b": 3.913, "c": 7.362, "beta": 91.58}, "sites": [["Lu", "4i", 0.1937, 0, 0.1226], ["Sc", "4i", 0.2042, 0, 0.6219], ["O", "4i", 0.2555, 0, 0.3769], ["O", "4i", 0.2541, 0, 0.8745], ["I", "4i", 0.0818, 0, 0.8354], ["I", "4i", 0.3998, 0, 0.6466]], "relaxed_in": "r²SCAN+rVV10", "before_relaxation": {"source": "a calculated one, made by putting other elements into a structure from the Materials Project or the Crystallography Open Database and relaxing it with the learned potential PET-OMat", "space_group": "C2/m", "cell": {"a": 20.481, "b": 3.944, "c": 7.435, "beta": 92.27}, "sites": [["Lu", "4i", 0.1969, 0, 0.12], ["Sc", "4i", 0.2066, 0, 0.6223], ["O", "4i", 0.2545, 0, 0.3756], ["O", "4i", 0.2543, 0, 0.8764], ["I", "4i", 0.089, 0, 0.8281], ["I", "4i", 0.3941, 0, 0.6561]]}}, "notes_on_the_results": {"notes": ["Through its 4 O and 3 I, Lu shares a face with 1 Sc, edges with 4 Lu and 3 Sc, and corners with 2 Sc. Through its 4 O and 3 I, Sc shares a face with 1 Lu, edges with 3 Lu and 4 Sc, and corners with 2 Lu.", "The strongest bonds, judged by their lengths, form layers, and the shortest contact between those is I–I at 4.06 Å.", "The formation energy is relative to hcp Lu (ferromagnetic in r²SCAN+rVV10, unlike the real metal; the moments lower that metal by about 25 meV per Lu atom), hcp Sc (ferromagnetic in r²SCAN+rVV10, unlike the real metal; the moments lower that metal by about 40 meV per Sc atom), O₂ molecules and solid I₂.", "No moments survive from a start with parallel spins.", "The band gap is indirect, from a point near k = (0.91, 0, 0.15) to the zone-boundary point k = (0.5, 0.5, −0.5). The least direct gap lies at the zone-boundary point k = (1, 0, 0). Here k is in the reciprocal axes of the conventional cell."]}, "run_times": {"relaxation_and_ground_state": ["The learned potential PET-MAD, first guess at the structure, which DFT may not use (12 atoms): 18 s on 4 vCPUs (AMD EPYC).", "Our DFT code, r²SCAN+rVV10 single point, 2 runs (12 atoms): 10 s (25 k-points) and 33 s (36 k-points, spin-polarised) on 4 vCPUs (Intel Xeon).", "Our DFT code, r²SCAN+rVV10 relaxation, 2 runs (12 atoms): 12 s (36 k-points, 7 steps) and 12 s (144 k-points, 2 steps) on 16 vCPUs (Intel Xeon).", "Our DFT code, r²SCAN+rVV10 single point with band energies, 2 runs (12 atoms, 36 k-points): 18 s (bands at 99 k-points) and 19 s (bands at 47 k-points) on 16 vCPUs (Intel Xeon).", "Our DFT code, r²SCAN+rVV10 single point with band energies (12 atoms, 36 k-points, bands at 20 k-points): 25 s on 4 vCPUs (Intel Xeon).", "Our DFT code, r²SCAN+rVV10+SOC single point with band energies, 2 runs (12 atoms, 25 k-points): 13 s (bands at 12 k-points) and 16 s (with a search for the band edges over many further k-points) on 16 vCPUs (Intel Xeon).", "Together these used 30 vCPU-minutes."]}}